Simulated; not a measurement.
{"material": "amorphous Pr₀.₆Ge₀.₄O₁.₇ on GaN", "family": "amorphous insulators on GaN and silicon carbide", "design": {"channel": "GaN", "host": "Pr", "guest": "Ge", "share": 0.4, "nitrogen": 0}, "what": "one periodic stack of amorphous Pr₀.₆Ge₀.₄O₁.₇ and GaN(0001), with two interfaces", "formula": "Ga120Pr24Ge16H18N120O77", "method": "Quenched from the melt with the learned potential PET-MAD, and partly relaxed in r²SCAN (our DFT code) with the channel's inner planes held. The barriers use this stack's line-up, HSE06 edges for the channel, and dielectric-dependent PBE0 edges for the vibrating glass. The channel is two mirrored halves, whose backs are capped with hydrogen and face each other across a gap.", "check_against_measurements": {"summary": "Barriers for holes were compared with 18 photoemission values from three groups, mostly of simple oxides on GaN. A change of insulator within one group's values was 0.63 eV off, against 1.03 eV for predicting no change, but among the metal oxides alone it was hardly better than predicting no change. Barriers for electrons failed the same check (1.6 eV off, no better than no change), and oxynitrides, the interface's own dipole and the other properties are unchecked.", "properties": {"barrier for holes": {"bar": "missed, with an error in a change of 0.63 eV, where 0.5 was allowed and predicting no change gives 1.03", "least_change_taken_as_resolved": "0.65 eV"}}, "failed": {"barrier for electrons": "an error in a change of 1.63 eV, against a bar of 0.50 and 1.60 for predicting no change"}}, "known_limit": "Against 12 measured cases on GaN and SiC, ten of this method's conduction edges were within about 0.8 eV, as often high as low. MgO's was about 3 eV too low, and that of an oxide of Al and Ti 1.5 eV too high. So a change in the barrier for electrons between insulators was no better than predicting none. Where our DFT code holds a lanthanide's 4f shell in the core, it uses pslibrary's PAW files with an added f projector. That projector was set by agreement with VASP, so a repeat in VASP isn't wholly independent.", "caveats": ["The learned potential treated Pr as La. DFT has Pr with its 4f shell in the core, so the edges leave out any 4f levels.", "By our own rule, a cell is partly crystallised if its cations' strongest Bragg peak is over half a perfect crystal's. Glassy ones have 0.15 to 0.4 of it, and some lie between.", "The hybrid's gaps of these glasses can miss those of real films by about 2 eV either way. Silica's is 9.9 eV against a measured 8.9 (Afanas'ev and Stesmans, 2000), and MgO's barriers on GaN are 2.3 eV for holes and 0.1 for electrons, against a measured 1.2 and 2.8 (Supardan and colleagues, 2019)."], "quench_ps": 13.8, "partly_crystallised": false, "strongest_bragg_peak_of_the_cations": 0.312, "barriers_ev": {"electrons": 1.949, "holes": 0.394}, "r2scan_gap_at_one_k_point_ev": 2.081, "largest_force_left_ev_angstrom": 0.214, "structure_from_learned_potential": {"lattice_angstrom": [[9.567, 5.524, 0.0], [-9.567, 5.524, 0.0], [0.0, 0.0, 47.766]], "sites_fractional": [["Ga", 0.9983, 0.4967, 0.5863], ["Ga", 0.1619, 0.8279, 0.589], ["Ga", 0.9985, 1.0, 0.5853], ["Ga", 0.1672, 0.3339, 0.5856], ["Ga", 0.3348, 0.6643, 0.5846], ["Ga", 0.3289, 0.1662, 0.5871], ["Ga", 0.5068, 0.4991, 0.5839], ["Ga", 0.6647, 0.828, 0.5871], ["Ga", 0.5007, 0.9943, 0.5869], ["Ga", 0.6657, 0.3292, 0.5877], ["Ga", 0.8378, 0.6673, 0.5891], ["Ga", 0.8324, 0.1618, 0.5879], ["N", 0.1667, 0.6637, 0.5743], ["N", 0.3316, 0.9972, 0.5759], ["N", 0.1659, 0.1673, 0.5729], ["N", 0.3366, 0.4988, 0.5727], ["N", 0.4999, 0.8298, 0.5728], ["N", 0.4998, 0.3274, 0.5739], ["N", 0.673, 0.6669, 0.5736], ["N", 0.8292, 0.9962, 0.5739], ["N", 0.6658, 0.1626, 0.5742], ["N", 0.8315, 0.4984, 0.5743], ["N", 0.0006, 0.8331, 0.5739], ["N", 0.9984, 0.3293, 0.5737], ["Ga", 0.1663, 0.6666, 0.5329], ["Ga", 0.3328, 0.9992, 0.5337], ["Ga", 0.1668, 0.1668, 0.5323], ["Ga", 0.3336, 0.4998, 0.532], ["Ga", 0.5006, 0.8333, 0.5323], ["Ga", 0.5002, 0.3318, 0.5327], ["Ga", 0.6688, 0.6677, 0.5328], ["Ga", 0.8325, 0.9998, 0.5329], ["Ga", 0.6668, 0.1663, 0.5332], ["Ga", 0.8327, 0.5002, 0.5333], ["Ga", 0.9999, 0.8327, 0.5331], ["Ga", 0.9994, 0.3325, 0.5328], ["N", 0.0, 0.5, 0.5196], ["N", 0.1667, 0.8333, 0.5196], ["N", 0.0, 0.0, 0.5196], ["N", 0.1667, 0.3333, 0.5196], ["N", 0.3333, 0.6667, 0.5196], ["N", 0.3333, 0.1667, 0.5196], ["N", 0.5, 0.5, 0.5196], ["N", 0.6667, 0.8333, 0.5196], ["N", 0.5, 0.0, 0.5196], ["N", 0.6667, 0.3333, 0.5196], ["N", 0.8333, 0.6667, 0.5196], ["N", 0.8333, 0.1667, 0.5196], ["Ga", 0.0, 0.5, 0.4786], ["Ga", 0.1667, 0.8333, 0.4786], ["Ga", 0.0, 0.0, 0.4786], ["Ga", 0.1667, 0.3333, 0.4786], ["Ga", 0.3333, 0.6667, 0.4786], ["Ga", 0.3333, 0.1667, 0.4786], ["Ga", 0.5, 0.5, 0.4786], ["Ga", 0.6667, 0.8333, 0.4786], ["Ga", 0.5, 0.0, 0.4786], ["Ga", 0.6667, 0.3333, 0.4786], ["Ga", 0.8333, 0.6667, 0.4786], ["Ga", 0.8333, 0.1667, 0.4786], ["N", 0.1667, 0.6667, 0.4652], ["N", 0.3333, 1.0, 0.4652], ["N", 0.1667, 0.1667, 0.4652], ["N", 0.3333, 0.5, 0.4652], ["N", 0.5, 0.8333, 0.4652], ["N", 0.5, 0.3333, 0.4652], ["N", 0.6667, 0.6667, 0.4652], ["N", 0.8333, 1.0, 0.4652], ["N", 0.6667, 0.1667, 0.4652], ["N", 0.8333, 0.5, 0.4652], ["N", 0.0, 0.8333, 0.4652], ["N", 1.0, 0.3333, 0.4652], ["Ga", 0.1667, 0.6667, 0.4243], ["Ga", 0.3333, 1.0, 0.4243], ["Ga", 0.1667, 0.1667, 0.4243], ["Ga", 0.3333, 0.5, 0.4243], ["Ga", 0.5, 0.8333, 0.4243], ["Ga", 0.5, 0.3333, 0.4243], ["Ga", 0.6667, 0.6667, 0.4243], ["Ga", 0.8333, 1.0, 0.4243], ["Ga", 0.6667, 0.1667, 0.4243], ["Ga", 0.8333, 0.5, 0.4243], ["Ga", 0.0, 0.8333, 0.4243], ["Ga", 1.0, 0.3333, 0.4243], ["N", 0.0, 0.5, 0.4109], ["N", 0.1667, 0.8333, 0.4109], ["N", 0.0, 0.0, 0.4109], ["N", 0.1667, 0.3333, 0.4109], ["N", 0.3333, 0.6667, 0.4109], ["N", 0.3333, 0.1667, 0.4109], ["N", 0.5, 0.5, 0.4109], ["N", 0.6667, 0.8333, 0.4109], ["N", 0.5, 0.0, 0.4109], ["N", 0.6667, 0.3333, 0.4109], ["N", 0.8333, 0.6667, 0.4109], ["N", 0.8333, 0.1667, 0.4109], ["Ga", 0.0, 0.5, 0.3699], ["Ga", 0.1667, 0.8333, 0.3699], ["Ga", 0.0, 0.0, 0.3699], ["Ga", 0.1667, 0.3333, 0.3699], ["Ga", 0.3333, 0.6667, 0.3699], ["Ga", 0.3333, 0.1667, 0.3699], ["Ga", 0.5, 0.5, 0.3699], ["Ga", 0.6667, 0.8333, 0.3699], ["Ga", 0.5, 0.0, 0.3699], ["Ga", 0.6667, 0.3333, 0.3699], ["Ga", 0.8333, 0.6667, 0.3699], ["Ga", 0.8333, 0.1667, 0.3699], ["N", 0.1667, 0.6667, 0.3565], ["N", 0.3333, 1.0, 0.3565], ["N", 0.1667, 0.1667, 0.3565], ["N", 0.3333, 0.5, 0.3565], ["N", 0.5, 0.8333, 0.3565], ["N", 0.5, 0.3333, 0.3565], ["N", 0.6667, 0.6667, 0.3565], ["N", 0.8333, 1.0, 0.3565], ["N", 0.6667, 0.1667, 0.3565], ["N", 0.8333, 0.5, 0.3565], ["N", 0.0, 0.8333, 0.3565], ["N", 1.0, 0.3333, 0.3565], ["H", 0.3333, 1.0, 0.3351], ["H", 0.1667, 0.1667, 0.3351], ["H", 0.3333, 0.5, 0.3351], ["H", 0.5, 0.8333, 0.3351], ["H", 0.6667, 0.6667, 0.3351], ["H", 0.6667, 0.1667, 0.3351], ["H", 0.8333, 0.5, 0.3351], ["H", 0.0, 0.8333, 0.3351], ["H", 1.0, 0.3333, 0.3351], ["Ga", 0.0035, 0.5005, 0.9994], ["Ga", 0.174, 0.8323, 0.9988], ["Ga", 0.0023, 0.9979, 0.0086], ["Ga", 0.1668, 0.3321, 0.0018], ["Ga", 0.3349, 0.664, 0.0016], ["Ga", 0.3315, 0.1612, 0.0004], ["Ga", 0.5014, 0.498, 0.0002], ["Ga", 0.6603, 0.8241, 0.0002], ["Ga", 0.5055, 0.0116, 0.0001], ["Ga", 0.6806, 0.3351, 0.9995], ["Ga", 0.8317, 0.6687, 0.9991], ["Ga", 0.8345, 0.1658, 0.9993], ["N", 0.1686, 0.665, 0.0137], ["N", 0.3328, 0.9989, 0.0141], ["N", 0.1679, 0.1664, 0.0145], ["N", 0.3364, 0.4978, 0.0142], ["N", 0.5001, 0.8367, 0.0125], ["N", 0.5038, 0.3294, 0.0116], ["N", 0.6664, 0.6634, 0.0143], ["N", 0.8315, 0.9943, 0.0128], ["N", 0.6742, 0.1691, 0.0145], ["N", 0.8408, 0.5079, 0.0128], ["N", 0.0035, 0.8306, 0.0127], ["N", 0.9989, 0.3322, 0.0136], ["Ga", 0.1666, 0.6661, 0.0544], ["Ga", 0.3332, 0.9995, 0.0545], ["Ga", 0.1691, 0.1688, 0.0559], ["Ga", 0.3344, 0.5003, 0.0549], ["Ga", 0.4997, 0.8342, 0.0541], ["Ga", 0.5013, 0.333, 0.0536], ["Ga", 0.6667, 0.6661, 0.0547], ["Ga", 0.8308, 0.9997, 0.055], ["Ga", 0.6674, 0.1672, 0.0547], ["Ga", 0.8345, 0.5009, 0.054], ["Ga", 0.0006, 0.8301, 0.055], ["Ga", 0.9992, 0.3335, 0.0544], ["N", 0.0, 0.5, 0.0678], ["N", 0.1667, 0.8333, 0.0678], ["N", 0.0, 0.0, 0.0678], ["N", 0.1667, 0.3333, 0.0678], ["N", 0.3333, 0.6667, 0.0678], ["N", 0.3333, 0.1667, 0.0678], ["N", 0.5, 0.5, 0.0678], ["N", 0.6667, 0.8333, 0.0678], ["N", 0.5, 0.0, 0.0678], ["N", 0.6667, 0.3333, 0.0678], ["N", 0.8333, 0.6667, 0.0678], ["N", 0.8333, 0.1667, 0.0678], ["Ga", 0.0, 0.5, 0.1087], ["Ga", 0.1667, 0.8333, 0.1087], ["Ga", 0.0, 0.0, 0.1087], ["Ga", 0.1667, 0.3333, 0.1087], ["Ga", 0.3333, 0.6667, 0.1087], ["Ga", 0.3333, 0.1667, 0.1087], ["Ga", 0.5, 0.5, 0.1087], ["Ga", 0.6667, 0.8333, 0.1087], ["Ga", 0.5, 0.0, 0.1087], ["Ga", 0.6667, 0.3333, 0.1087], ["Ga", 0.8333, 0.6667, 0.1087], ["Ga", 0.8333, 0.1667, 0.1087], ["N", 0.1667, 0.6667, 0.1221], ["N", 0.3333, 1.0, 0.1221], ["N", 0.1667, 0.1667, 0.1221], ["N", 0.3333, 0.5, 0.1221], ["N", 0.5, 0.8333, 0.1221], ["N", 0.5, 0.3333, 0.1221], ["N", 0.6667, 0.6667, 0.1221], ["N", 0.8333, 1.0, 0.1221], ["N", 0.6667, 0.1667, 0.1221], ["N", 0.8333, 0.5, 0.1221], ["N", 0.0, 0.8333, 0.1221], ["N", 1.0, 0.3333, 0.1221], ["Ga", 0.1667, 0.6667, 0.1631], ["Ga", 0.3333, 1.0, 0.1631], ["Ga", 0.1667, 0.1667, 0.1631], ["Ga", 0.3333, 0.5, 0.1631], ["Ga", 0.5, 0.8333, 0.1631], ["Ga", 0.5, 0.3333, 0.1631], ["Ga", 0.6667, 0.6667, 0.1631], ["Ga", 0.8333, 1.0, 0.1631], ["Ga", 0.6667, 0.1667, 0.1631], ["Ga", 0.8333, 0.5, 0.1631], ["Ga", 0.0, 0.8333, 0.1631], ["Ga", 1.0, 0.3333, 0.1631], ["N", 0.0, 0.5, 0.1765], ["N", 0.1667, 0.8333, 0.1765], ["N", 0.0, 0.0, 0.1765], ["N", 0.1667, 0.3333, 0.1765], ["N", 0.3333, 0.6667, 0.1765], ["N", 0.3333, 0.1667, 0.1765], ["N", 0.5, 0.5, 0.1765], ["N", 0.6667, 0.8333, 0.1765], ["N", 0.5, 0.0, 0.1765], ["N", 0.6667, 0.3333, 0.1765], ["N", 0.8333, 0.6667, 0.1765], ["N", 0.8333, 0.1667, 0.1765], ["Ga", 0.0, 0.5, 0.2175], ["Ga", 0.1667, 0.8333, 0.2175], ["Ga", 0.0, 0.0, 0.2175], ["Ga", 0.1667, 0.3333, 0.2175], ["Ga", 0.3333, 0.6667, 0.2175], ["Ga", 0.3333, 0.1667, 0.2175], ["Ga", 0.5, 0.5, 0.2175], ["Ga", 0.6667, 0.8333, 0.2175], ["Ga", 0.5, 0.0, 0.2175], ["Ga", 0.6667, 0.3333, 0.2175], ["Ga", 0.8333, 0.6667, 0.2175], ["Ga", 0.8333, 0.1667, 0.2175], ["N", 0.1667, 0.6667, 0.2309], ["N", 0.3333, 1.0, 0.2309], ["N", 0.1667, 0.1667, 0.2309], ["N", 0.3333, 0.5, 0.2309], ["N", 0.5, 0.8333, 0.2309], ["N", 0.5, 0.3333, 0.2309], ["N", 0.6667, 0.6667, 0.2309], ["N", 0.8333, 1.0, 0.2309], ["N", 0.6667, 0.1667, 0.2309], ["N", 0.8333, 0.5, 0.2309], ["N", 0.0, 0.8333, 0.2309], ["N", 1.0, 0.3333, 0.2309], ["H", 0.3333, 1.0, 0.2522], ["H", 0.1667, 0.1667, 0.2522], ["H", 0.3333, 0.5, 0.2522], ["H", 0.5, 0.8333, 0.2522], ["H", 0.6667, 0.6667, 0.2522], ["H", 0.6667, 0.1667, 0.2522], ["H", 0.8333, 0.5, 0.2522], ["H", 0.0, 0.8333, 0.2522], ["H", 1.0, 0.3333, 0.2522], ["O", 0.2388, 0.2171, 0.909], ["O", 0.919, 0.8373, 0.8263], ["O", 0.1303, 0.7898, 0.6265], ["Pr", 0.6189, 0.556, 0.7575], ["Ge", 0.6027, 0.805, 0.8848], ["Pr", 0.8556, 0.9779, 0.9379], ["O", 0.9119, 0.7412, 0.8821], ["O", 0.3671, 0.9647, 0.7068], ["Pr", 0.2991, 0.3322, 0.7046], ["O", 0.9794, 0.4703, 0.6247], ["O", 0.1789, 0.3368, 0.8627], ["O", 0.9491, 0.1593, 0.9037], ["Ge", 0.492, 0.9087, 0.6975], ["Ge", 0.0476, 0.9975, 0.7505], ["O", 0.7995, 0.0492, 0.7194], ["O", 0.8416, 0.6024, 0.7682], ["O", 0.8467, 0.6765, 0.6278], ["Pr", 0.6811, 0.3149, 0.7087], ["O", 0.7041, 0.051, 0.7753], ["O", 0.1633, 0.3354, 0.9636], ["O", 0.9503, 0.5067, 0.8936], ["O", 0.667, 0.2667, 0.9006], ["O", 0.0549, 0.0384, 0.8673], ["O", 0.5057, 0.4419, 0.8009], ["Pr", 0.4837, 0.0896, 0.8737], ["O", 0.8637, 0.3521, 0.6738], ["O", 0.8258, 0.7017, 0.9601], ["Ge", 0.2255, 0.0813, 0.9311], ["Ge", 0.0015, 0.7969, 0.6504], ["Ge", 0.0707, 0.4593, 0.7317], ["O", 0.6412, 0.8115, 0.6255], ["O", 0.6003, 0.8364, 0.6762], ["O", 0.3677, 0.8022, 0.6691], ["Pr", 0.4009, 0.8639, 0.937], ["O", 0.3526, 0.0528, 0.9152], ["O", 0.0327, 0.5032, 0.9599], ["Pr", 0.1795, 0.5874, 0.8739], ["Pr", 0.4058, 0.0724, 0.6602], ["Ge", 0.3569, 0.4903, 0.6358], ["O", 0.096, 0.4033, 0.7647], ["O", 0.5208, 0.5025, 0.9614], ["O", 0.3232, 0.8701, 0.8444], ["Pr", 0.7515, 0.4785, 0.8713], ["Pr", 0.6714, 0.637, 0.6653], ["Ge", 0.9112, 0.8689, 0.8618], ["O", 0.1101, 0.1907, 0.6714], ["O", 0.5861, 0.0734, 0.83], ["O", 0.311, 0.1229, 0.798], ["O", 0.0525, 0.9528, 0.9332], ["O", 0.3956, 0.5227, 0.6708], ["O", 0.1927, 0.3638, 0.6244], ["O", 0.1875, 0.8249, 0.961], ["O", 0.8308, 0.1724, 0.6271], ["Pr", 0.1301, 0.576, 0.6649], ["Pr", 0.8482, 0.0435, 0.6741], ["O", 0.7846, 0.414, 0.8271], ["O", 0.667, 0.5272, 0.9169], ["Pr", 0.7707, 0.9307, 0.8055], ["O", 0.4935, 0.9589, 0.6253], ["O", 0.898, 0.428, 0.7332], ["O", 0.8776, 0.8393, 0.6679], ["O", 0.9978, 0.0239, 0.6234], ["Pr", 0.9222, 0.4689, 0.7879], ["Pr", 0.5388, 0.2996, 0.9381], ["O", 0.4522, 0.6563, 0.8743], ["Ge", 0.6577, 0.6441, 0.9424], ["Pr", 0.3693, 0.0484, 0.7501], ["Pr", 0.9658, 0.6987, 0.7259], ["Ge", 0.8257, 0.3223, 0.6388], ["O", 0.1608, 0.4616, 0.9138], ["O", 0.8382, 0.1437, 0.9614], ["O", 0.9994, 0.0535, 0.7806], ["O", 0.1278, 0.4196, 0.7012], ["Pr", 0.1463, 0.8762, 0.8096], ["Pr", 0.2366, 0.2948, 0.7824], ["O", 0.3728, 0.9006, 0.7869], ["O", 0.6703, 0.3132, 0.6268], ["O", 0.3537, 0.6521, 0.6253], ["O", 0.647, 0.7968, 0.9618], ["Ge", 0.1043, 0.1989, 0.8859], ["O", 0.2068, 0.1488, 0.7397], ["O", 0.3073, 0.1769, 0.6261], ["O", 0.7072, 0.5502, 0.7091], ["O", 0.9395, 0.8964, 0.7243], ["O", 0.747, 0.8718, 0.8605], ["O", 0.1222, 0.654, 0.802], ["O", 0.6873, 0.7696, 0.9128], ["O", 0.1644, 0.6444, 0.7352], ["Ge", 0.1842, 0.4883, 0.9491], ["O", 0.5083, 0.3031, 0.8548], ["O", 0.6916, 0.8052, 0.7628], ["O", 0.5135, 0.8635, 0.7322], ["O", 0.1515, 0.9702, 0.6624], ["O", 0.5667, 0.2789, 0.7541], ["Ge", 0.1451, 0.1087, 0.6445], ["O", 0.6106, 0.0775, 0.6829], ["Pr", 0.8706, 0.312, 0.9255], ["Pr", 0.0132, 0.7088, 0.9266], ["Ge", 0.5025, 0.8205, 0.6432], ["O", 0.2182, 0.7483, 0.9048], ["O", 0.3071, 0.1691, 0.9622], ["Ge", 0.69, 0.9496, 0.746], ["O", 0.3739, 0.461, 0.7476], ["O", 0.0083, 0.6824, 0.6762], ["O", 0.3284, 0.6417, 0.9622], ["O", 0.5087, 0.5007, 0.6228], ["O", 0.7307, 0.354, 0.9622], ["O", 0.2785, 0.4848, 0.8113], ["O", 0.46, 0.2624, 0.6881], ["Ge", 0.4559, 0.9069, 0.819], ["Pr", 0.3083, 0.6495, 0.7767], ["O", 0.1207, 0.8891, 0.7608], ["Pr", 0.4136, 0.4669, 0.8437], ["Pr", 0.5585, 0.2652, 0.8065], ["O", 0.5086, 0.0555, 0.9634], ["O", 0.5152, 0.7886, 0.8138], ["O", 0.5739, 0.9377, 0.8966]]}, "structure_after_r2scan": {"lattice_angstrom": [[9.567, 5.524, 0.0], [-9.567, 5.524, 0.0], [0.0, 0.0, 47.766]], "sites_fractional": [["Ga", 0.996, 0.4966, 0.587], ["Ga", 0.1604, 0.8288, 0.5895], ["Ga", 0.9972, 0.0016, 0.5859], ["Ga", 0.1659, 0.3352, 0.5859], ["Ga", 0.3328, 0.6672, 0.5854], ["Ga", 0.328, 0.1678, 0.5881], ["Ga", 0.5054, 0.5004, 0.5846], ["Ga", 0.6616, 0.8288, 0.5871], ["Ga", 0.4999, 0.9976, 0.5882], ["Ga", 0.6644, 0.3305, 0.5883], ["Ga", 0.8365, 0.6695, 0.5894], ["Ga", 0.831, 0.1629, 0.589], ["N", 0.1641, 0.6644, 0.5744], ["N", 0.3304, 0.9989, 0.5762], ["N", 0.1655, 0.1688, 0.5731], ["N", 0.3358, 0.5014, 0.573], ["N", 0.4975, 0.8327, 0.5731], ["N", 0.4984, 0.3288, 0.5742], ["N", 0.6712, 0.668, 0.5736], ["N", 0.8276, 0.9974, 0.5743], ["N", 0.6651, 0.1643, 0.5744], ["N", 0.8303, 0.5, 0.5746], ["N", 0.9998, 0.835, 0.5741], ["N", 0.997, 0.3299, 0.5739], ["Ga", 0.166, 0.6666, 0.5333], ["Ga", 0.3328, 0.9995, 0.5342], ["Ga", 0.1669, 0.167, 0.5327], ["Ga", 0.3335, 0.5002, 0.5324], ["Ga", 0.5001, 0.8338, 0.5327], ["Ga", 0.5, 0.3319, 0.5331], ["Ga", 0.6687, 0.6677, 0.533], ["Ga", 0.8323, 0.0002, 0.5333], ["Ga", 0.6666, 0.1663, 0.5337], ["Ga", 0.8325, 0.5004, 0.5337], ["Ga", 0.9998, 0.833, 0.5335], ["Ga", 0.9991, 0.3325, 0.5332], ["N", 0.0, 0.5, 0.5196], ["N", 0.1667, 0.8333, 0.5196], ["N", 0.0, 0.0, 0.5196], ["N", 0.1667, 0.3333, 0.5196], ["N", 0.3333, 0.6667, 0.5196], ["N", 0.3333, 0.1667, 0.5196], ["N", 0.5, 0.5, 0.5196], ["N", 0.6667, 0.8333, 0.5196], ["N", 0.5, 0.0, 0.5196], ["N", 0.6667, 0.3333, 0.5196], ["N", 0.8333, 0.6667, 0.5196], ["N", 0.8333, 0.1667, 0.5196], ["Ga", 0.0, 0.5, 0.4786], ["Ga", 0.1667, 0.8333, 0.4786], ["Ga", 0.0, 0.0, 0.4786], ["Ga", 0.1667, 0.3333, 0.4786], ["Ga", 0.3333, 0.6667, 0.4786], ["Ga", 0.3333, 0.1667, 0.4786], ["Ga", 0.5, 0.5, 0.4786], ["Ga", 0.6667, 0.8333, 0.4786], ["Ga", 0.5, 0.0, 0.4786], ["Ga", 0.6667, 0.3333, 0.4786], ["Ga", 0.8333, 0.6667, 0.4786], ["Ga", 0.8333, 0.1667, 0.4786], ["N", 0.1667, 0.6667, 0.4652], ["N", 0.3333, 1.0, 0.4652], ["N", 0.1667, 0.1667, 0.4652], ["N", 0.3333, 0.5, 0.4652], ["N", 0.5, 0.8333, 0.4652], ["N", 0.5, 0.3333, 0.4652], ["N", 0.6667, 0.6667, 0.4652], ["N", 0.8333, 1.0, 0.4652], ["N", 0.6667, 0.1667, 0.4652], ["N", 0.8333, 0.5, 0.4652], ["N", 0.0, 0.8333, 0.4652], ["N", 1.0, 0.3333, 0.4652], ["Ga", 0.1667, 0.6667, 0.4243], ["Ga", 0.3333, 1.0, 0.4243], ["Ga", 0.1667, 0.1667, 0.4243], ["Ga", 0.3333, 0.5, 0.4243], ["Ga", 0.5, 0.8333, 0.4243], ["Ga", 0.5, 0.3333, 0.4243], ["Ga", 0.6667, 0.6667, 0.4243], ["Ga", 0.8333, 1.0, 0.4243], ["Ga", 0.6667, 0.1667, 0.4243], ["Ga", 0.8333, 0.5, 0.4243], ["Ga", 0.0, 0.8333, 0.4243], ["Ga", 1.0, 0.3333, 0.4243], ["N", 0.0, 0.5, 0.4109], ["N", 0.1667, 0.8333, 0.4109], ["N", 0.0, 0.0, 0.4109], ["N", 0.1667, 0.3333, 0.4109], ["N", 0.3333, 0.6667, 0.4109], ["N", 0.3333, 0.1667, 0.4109], ["N", 0.5, 0.5, 0.4109], ["N", 0.6667, 0.8333, 0.4109], ["N", 0.5, 0.0, 0.4109], ["N", 0.6667, 0.3333, 0.4109], ["N", 0.8333, 0.6667, 0.4109], ["N", 0.8333, 0.1667, 0.4109], ["Ga", 0.0, 0.5, 0.3699], ["Ga", 0.1667, 0.8333, 0.3699], ["Ga", 0.0, 0.0, 0.3699], ["Ga", 0.1667, 0.3333, 0.3699], ["Ga", 0.3333, 0.6667, 0.3699], ["Ga", 0.3333, 0.1667, 0.3699], ["Ga", 0.5, 0.5, 0.3699], ["Ga", 0.6667, 0.8333, 0.3699], ["Ga", 0.5, 0.0, 0.3699], ["Ga", 0.6667, 0.3333, 0.3699], ["Ga", 0.8333, 0.6667, 0.3699], ["Ga", 0.8333, 0.1667, 0.3699], ["N", 0.1667, 0.6667, 0.3565], ["N", 0.3333, 1.0, 0.3565], ["N", 0.1667, 0.1667, 0.3565], ["N", 0.3333, 0.5, 0.3565], ["N", 0.5, 0.8333, 0.3565], ["N", 0.5, 0.3333, 0.3565], ["N", 0.6667, 0.6667, 0.3565], ["N", 0.8333, 1.0, 0.3565], ["N", 0.6667, 0.1667, 0.3565], ["N", 0.8333, 0.5, 0.3565], ["N", 0.0, 0.8333, 0.3565], ["N", 1.0, 0.3333, 0.3565], ["H", 0.3333, 1.0, 0.3351], ["H", 0.1667, 0.1667, 0.3351], ["H", 0.3333, 0.5, 0.3351], ["H", 0.5, 0.8333, 0.3351], ["H", 0.6667, 0.6667, 0.3351], ["H", 0.6667, 0.1667, 0.3351], ["H", 0.8333, 0.5, 0.3351], ["H", 0.0, 0.8333, 0.3351], ["H", 1.0, 0.3333, 0.3351], ["Ga", 0.0026, 0.5026, 0.9991], ["Ga", 0.1715, 0.8333, 0.9978], ["Ga", 0.0016, 0.9995, 0.007], ["Ga", 0.1668, 0.3354, 0.0012], ["Ga", 0.3354, 0.6674, 0.0007], ["Ga", 0.331, 0.1636, 0.0001], ["Ga", 0.5012, 0.5003, 0.9999], ["Ga", 0.6629, 0.8274, 0.0], ["Ga", 0.5047, 0.0127, 0.9991], ["Ga", 0.6776, 0.3361, 0.9992], ["Ga", 0.8307, 0.6687, 0.9978], ["Ga", 0.8342, 0.1677, 0.9988], ["N", 0.1687, 0.6672, 0.0134], ["N", 0.3313, 0.9999, 0.0137], ["N", 0.1667, 0.1685, 0.0142], ["N", 0.3366, 0.5014, 0.0139], ["N", 0.501, 0.8384, 0.0123], ["N", 0.5026, 0.3315, 0.0119], ["N", 0.6673, 0.6652, 0.0141], ["N", 0.8321, 0.9975, 0.0131], ["N", 0.6729, 0.1704, 0.0142], ["N", 0.8395, 0.5083, 0.0127], ["N", 0.0017, 0.8317, 0.0124], ["N", 0.9988, 0.3344, 0.0135], ["Ga", 0.1666, 0.6665, 0.054], ["Ga", 0.333, 0.9995, 0.054], ["Ga", 0.1685, 0.1687, 0.0553], ["Ga", 0.3345, 0.5008, 0.0545], ["Ga", 0.4998, 0.8345, 0.0537], ["Ga", 0.5011, 0.3332, 0.0535], ["Ga", 0.667, 0.6662, 0.0544], ["Ga", 0.8313, 1.0, 0.0547], ["Ga", 0.6673, 0.1672, 0.0543], ["Ga", 0.8344, 0.5012, 0.0536], ["Ga", 0.0002, 0.8304, 0.0543], ["Ga", 0.9991, 0.3337, 0.0541], ["N", 0.0, 0.5, 0.0678], ["N", 0.1667, 0.8333, 0.0678], ["N", 0.0, 0.0, 0.0678], ["N", 0.1667, 0.3333, 0.0678], ["N", 0.3333, 0.6667, 0.0678], ["N", 0.3333, 0.1667, 0.0678], ["N", 0.5, 0.5, 0.0678], ["N", 0.6667, 0.8333, 0.0678], ["N", 0.5, 0.0, 0.0678], ["N", 0.6667, 0.3333, 0.0678], ["N", 0.8333, 0.6667, 0.0678], ["N", 0.8333, 0.1667, 0.0678], ["Ga", 0.0, 0.5, 0.1087], ["Ga", 0.1667, 0.8333, 0.1087], ["Ga", 0.0, 0.0, 0.1087], ["Ga", 0.1667, 0.3333, 0.1087], ["Ga", 0.3333, 0.6667, 0.1087], ["Ga", 0.3333, 0.1667, 0.1087], ["Ga", 0.5, 0.5, 0.1087], ["Ga", 0.6667, 0.8333, 0.1087], ["Ga", 0.5, 0.0, 0.1087], ["Ga", 0.6667, 0.3333, 0.1087], ["Ga", 0.8333, 0.6667, 0.1087], ["Ga", 0.8333, 0.1667, 0.1087], ["N", 0.1667, 0.6667, 0.1221], ["N", 0.3333, 1.0, 0.1221], ["N", 0.1667, 0.1667, 0.1221], ["N", 0.3333, 0.5, 0.1221], ["N", 0.5, 0.8333, 0.1221], ["N", 0.5, 0.3333, 0.1221], ["N", 0.6667, 0.6667, 0.1221], ["N", 0.8333, 1.0, 0.1221], ["N", 0.6667, 0.1667, 0.1221], ["N", 0.8333, 0.5, 0.1221], ["N", 0.0, 0.8333, 0.1221], ["N", 1.0, 0.3333, 0.1221], ["Ga", 0.1667, 0.6667, 0.1631], ["Ga", 0.3333, 1.0, 0.1631], ["Ga", 0.1667, 0.1667, 0.1631], ["Ga", 0.3333, 0.5, 0.1631], ["Ga", 0.5, 0.8333, 0.1631], ["Ga", 0.5, 0.3333, 0.1631], ["Ga", 0.6667, 0.6667, 0.1631], ["Ga", 0.8333, 1.0, 0.1631], ["Ga", 0.6667, 0.1667, 0.1631], ["Ga", 0.8333, 0.5, 0.1631], ["Ga", 0.0, 0.8333, 0.1631], ["Ga", 1.0, 0.3333, 0.1631], ["N", 0.0, 0.5, 0.1765], ["N", 0.1667, 0.8333, 0.1765], ["N", 0.0, 0.0, 0.1765], ["N", 0.1667, 0.3333, 0.1765], ["N", 0.3333, 0.6667, 0.1765], ["N", 0.3333, 0.1667, 0.1765], ["N", 0.5, 0.5, 0.1765], ["N", 0.6667, 0.8333, 0.1765], ["N", 0.5, 0.0, 0.1765], ["N", 0.6667, 0.3333, 0.1765], ["N", 0.8333, 0.6667, 0.1765], ["N", 0.8333, 0.1667, 0.1765], ["Ga", 0.0, 0.5, 0.2175], ["Ga", 0.1667, 0.8333, 0.2175], ["Ga", 0.0, 0.0, 0.2175], ["Ga", 0.1667, 0.3333, 0.2175], ["Ga", 0.3333, 0.6667, 0.2175], ["Ga", 0.3333, 0.1667, 0.2175], ["Ga", 0.5, 0.5, 0.2175], ["Ga", 0.6667, 0.8333, 0.2175], ["Ga", 0.5, 0.0, 0.2175], ["Ga", 0.6667, 0.3333, 0.2175], ["Ga", 0.8333, 0.6667, 0.2175], ["Ga", 0.8333, 0.1667, 0.2175], ["N", 0.1667, 0.6667, 0.2309], ["N", 0.3333, 1.0, 0.2309], ["N", 0.1667, 0.1667, 0.2309], ["N", 0.3333, 0.5, 0.2309], ["N", 0.5, 0.8333, 0.2309], ["N", 0.5, 0.3333, 0.2309], ["N", 0.6667, 0.6667, 0.2309], ["N", 0.8333, 1.0, 0.2309], ["N", 0.6667, 0.1667, 0.2309], ["N", 0.8333, 0.5, 0.2309], ["N", 0.0, 0.8333, 0.2309], ["N", 1.0, 0.3333, 0.2309], ["H", 0.3333, 1.0, 0.2522], ["H", 0.1667, 0.1667, 0.2522], ["H", 0.3333, 0.5, 0.2522], ["H", 0.5, 0.8333, 0.2522], ["H", 0.6667, 0.6667, 0.2522], ["H", 0.6667, 0.1667, 0.2522], ["H", 0.8333, 0.5, 0.2522], ["H", 0.0, 0.8333, 0.2522], ["H", 1.0, 0.3333, 0.2522], ["O", 0.2208, 0.2314, 0.9112], ["O", 0.9236, 0.8785, 0.8262], ["O", 0.127, 0.7897, 0.6269], ["Pr", 0.608, 0.5765, 0.7579], ["Ge", 0.5841, 0.8079, 0.884], ["Pr", 0.8454, 0.988, 0.9338], ["O", 0.8906, 0.7428, 0.8808], ["O", 0.3305, 0.9522, 0.7093], ["Pr", 0.292, 0.3628, 0.7054], ["O", 0.9752, 0.4699, 0.6252], ["O", 0.1605, 0.3413, 0.8625], ["O", 0.9312, 0.1804, 0.9033], ["Ge", 0.4654, 0.9142, 0.7016], ["Ge", 0.0229, 0.0288, 0.7504], ["O", 0.7827, 0.0782, 0.724], ["O", 0.8404, 0.6434, 0.7667], ["O", 0.8441, 0.6881, 0.6279], ["Pr", 0.6778, 0.335, 0.71], ["O", 0.673, 0.0606, 0.7774], ["O", 0.1687, 0.3481, 0.9633], ["O", 0.9446, 0.5168, 0.8934], ["O", 0.6593, 0.2765, 0.9006], ["O", 0.0303, 0.037, 0.8755], ["O", 0.5046, 0.4738, 0.802], ["Pr", 0.4723, 0.1004, 0.8728], ["O", 0.8499, 0.357, 0.675], ["O", 0.8224, 0.69, 0.9588], ["Ge", 0.214, 0.0947, 0.9318], ["Ge", 0.9992, 0.8018, 0.6508], ["Ge", 0.0633, 0.4936, 0.7327], ["O", 0.6263, 0.804, 0.6249], ["O", 0.6138, 0.853, 0.6757], ["O", 0.3693, 0.8098, 0.6705], ["Pr", 0.3836, 0.8676, 0.935], ["O", 0.3396, 0.0658, 0.9152], ["O", 0.0286, 0.5069, 0.9598], ["Pr", 0.1676, 0.5862, 0.8717], ["Pr", 0.3949, 0.0784, 0.6633], ["Ge", 0.354, 0.5001, 0.6354], ["O", 0.0862, 0.4355, 0.7658], ["O", 0.5195, 0.5079, 0.9614], ["O", 0.3184, 0.9315, 0.8392], ["Pr", 0.7413, 0.4818, 0.8709], ["Pr", 0.664, 0.6524, 0.6641], ["Ge", 0.896, 0.8778, 0.8618], ["O", 0.1102, 0.2005, 0.6726], ["O", 0.5882, 0.1069, 0.8294], ["O", 0.2972, 0.1598, 0.795], ["O", 0.0422, 0.9647, 0.9373], ["O", 0.3937, 0.5365, 0.6703], ["O", 0.1931, 0.3632, 0.6247], ["O", 0.178, 0.8249, 0.96], ["O", 0.8263, 0.1735, 0.6279], ["Pr", 0.1315, 0.5913, 0.663], ["Pr", 0.8578, 0.0382, 0.6833], ["O", 0.7741, 0.4389, 0.8251], ["O", 0.6532, 0.5326, 0.9154], ["Pr", 0.7534, 0.9528, 0.8073], ["O", 0.4932, 0.9707, 0.6269], ["O", 0.8891, 0.4565, 0.7337], ["O", 0.8793, 0.8403, 0.6705], ["O", 0.997, 0.0282, 0.6237], ["Pr", 0.918, 0.5117, 0.7869], ["Pr", 0.5301, 0.3085, 0.9368], ["O", 0.4339, 0.6592, 0.8733], ["Ge", 0.6556, 0.6499, 0.9418], ["Pr", 0.3474, 0.0996, 0.7453], ["Pr", 0.9568, 0.7301, 0.7242], ["Ge", 0.8206, 0.3217, 0.64], ["O", 0.1591, 0.4729, 0.9131], ["O", 0.8392, 0.1501, 0.9612], ["O", 0.9782, 0.0826, 0.7811], ["O", 0.1295, 0.4585, 0.7027], ["Pr", 0.1419, 0.9135, 0.8065], ["Pr", 0.2211, 0.3247, 0.7824], ["O", 0.3668, 0.9447, 0.7826], ["O", 0.6673, 0.3168, 0.6272], ["O", 0.3429, 0.6556, 0.6256], ["O", 0.6595, 0.8041, 0.962], ["Ge", 0.0883, 0.2124, 0.8875], ["O", 0.1777, 0.1826, 0.7389], ["O", 0.3065, 0.1795, 0.6271], ["O", 0.6932, 0.564, 0.708], ["O", 0.9225, 0.9351, 0.7221], ["O", 0.7276, 0.8744, 0.8595], ["O", 0.1186, 0.6865, 0.805], ["O", 0.67, 0.7756, 0.9122], ["O", 0.145, 0.6751, 0.7393], ["Ge", 0.182, 0.4966, 0.9484], ["O", 0.496, 0.3148, 0.8556], ["O", 0.6851, 0.8252, 0.7655], ["O", 0.4995, 0.8523, 0.7328], ["O", 0.1467, 0.976, 0.6623], ["O", 0.5668, 0.3108, 0.7553], ["Ge", 0.1423, 0.1187, 0.645], ["O", 0.584, 0.0835, 0.6883], ["Pr", 0.8606, 0.3258, 0.9264], ["Pr", 0.0097, 0.7219, 0.9232], ["Ge", 0.5102, 0.8383, 0.6452], ["O", 0.2121, 0.7648, 0.9007], ["O", 0.3074, 0.1806, 0.9624], ["Ge", 0.6703, 0.9633, 0.7485], ["O", 0.3641, 0.4835, 0.7481], ["O", 0.0072, 0.689, 0.6767], ["O", 0.3268, 0.6535, 0.9611], ["O", 0.5044, 0.5032, 0.6233], ["O", 0.7194, 0.3561, 0.9619], ["O", 0.2627, 0.5058, 0.8142], ["O", 0.4286, 0.2492, 0.6966], ["Ge", 0.4516, 0.9525, 0.8146], ["Pr", 0.296, 0.6789, 0.7791], ["O", 0.1026, 0.9242, 0.7578], ["Pr", 0.3994, 0.4693, 0.8445], ["Pr", 0.547, 0.2867, 0.8055], ["O", 0.5043, 0.055, 0.9627], ["O", 0.4929, 0.8194, 0.8134], ["O", 0.5535, 0.9398, 0.8955]]}, "definitions": "The barrier for holes is the channel's valence edge less the insulator's, and that for electrons is the insulator's conduction edge less the channel's. By our own rule, the glass's valence edge passes over one filled level for every 20 anions, which in oxides usually puts it 0.2 to 0.7 eV under the highest, and with nitrogen can put it further. Its conduction edge passes over up to as many empty levels that are spread over fewer than ten atoms.", "run_times": ["r²SCAN and HSE06 on the channel's crystal in our DFT code (4 atoms): 11 s on 16 vCPUs (Intel Xeon).", "melt, quench and vibrations of the glass with PET-MAD, 6 runs (100 atoms): 1,585 to 2,849 s each on 4 vCPUs (AMD EPYC).", "r²SCAN relaxation of the glass in our DFT code, 6 runs (100 atoms): 306 to 564 s each on 16 vCPUs (Intel Xeon).", "levels of the glass in our DFT code, once with HSE06 and twice with dielectric-dependent PBE0, 6 runs (100 atoms): 336 to 656 s each on 16 vCPUs (Intel Xeon).", "melt and quench of the insulator on the channel with PET-MAD, 10 runs (285 atoms): 837 to 1,664 s each on 16 vCPUs (AMD EPYC, Intel Xeon).", "r²SCAN relaxation of the stack in our DFT code, 10 runs (375 atoms): 678 to 1,646 s each on 16 vCPUs (Intel Xeon)."]}